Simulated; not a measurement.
{"formula": "MgTe2O5", "space_group": "Pbcn", "property": "point defect", "of": {"defect": "Li on Mg's site"}, "method": {"name": "r²SCAN supercell at one k-point, searched from several starting structures in PBEsol, corrected for its size, and set against HSE06's band edges", "program": "VASP 6.6.1, with our DFT code for the band edges and the permittivity, and pydefect 0.10.1 for the correction", "known_error": "Twenty-four acceptors' levels were 0.26 eV from measured ones on average, and mostly too deep; formation energies were 0.5 eV off for Schottky and Frenkel pairs, nearly all in halides, and a like calculation of neutral oxygen vacancies was 0.8 eV off."}, "notes": ["Charges from +1 to −1 were calculated, in a supercell of 128 atoms whose images lie 12.9 Å apart. There, at one mean-value k-point, away from Γ, VASP relaxed eight defect structures with PBEsol, and then, with r²SCAN, the best at each charge that the defect held. A relaxation stops, often at its first step in the second functional, once it is predicted to gain under 4 meV more in the first or 8 meV in the second, and that gain is counted. One that runs out of steps may have up to 50 meV left. The size correction (after Kumagai and Oba) uses a static permittivity of 8 to 21 by axis.", "The remaining notes are on the crystal's structure and ground state.", "The gap in r²SCAN is typically 20 to 30% too narrow, by our tests."], "caution": "Some of these results are doubtful; see the notes after them.", "structure": {"cell": {"a": 7.291, "b": 10.697, "c": 5.988}, "sites": [["Mg", "4c", 0, 0.0574, 0.25], ["Te", "8d", 0.1347, 0.3455, 0.009], ["O", "4c", 0, 0.4372, 0.25], ["O", "8d", 0.1485, 0.066, 0.5504], ["O", "8d", 0.1897, 0.2051, 0.1832]], "relaxed_in": "r²SCAN", "starting_structure": "a measured one from the Crystallography Open Database"}, "values": {"host_band_gap_eV": 3.37, "stable_charges": [0, -1], "transition_levels": [{"charges": "0/-1", "above_valence_band_eV": 0.05, "below_conduction_band_eV": 3.32, "kind": "shallow acceptor"}], "formation_energy_with_fermi_level_at_valence_band_top_eV": {"0": 1.36, "-1": 1.41}, "formation_energy_with_fermi_level_in_mid_gap_eV": -0.27, "growth_for_these_energies": {"favours_the_defect": "most", "chemical_potentials_from_elements_at_0_K_eV": {"Li": -3.21, "Mg": -5.46}, "in_equilibrium_with": ["the phases into which the crystal would decompose, in its place", "O₂ gas at 1000 K and 1 bar", "solid TeO₂ from the Materials Project", "solid Mg₂Te₃O₈ from the Materials Project", "solid Li₂Te₂O₅ from the Materials Project"]}}, "ground_state": {"method": "r²SCAN", "program": "our DFT code", "energy_above_hull_meV_per_atom": 10, "magnetic_order": "none"}, "notes_on_the_results": {"notes": ["Aligned by the mean electrostatic potential, HSE06's valence-band top lies 0.41 eV below r²SCAN's, and its conduction-band bottom 0.24 eV above r²SCAN's, whose gap is 2.72 eV with the supercell's settings. These values leave out spin–orbit coupling, which narrows the ground state's gap by 0.05 eV. Unless it is said below, a deep level stays put while those edges move, so its depth changes by that edge's shift.", "The level (0/−1) is shallow: no deeper state of its hole was found by a search that began in PBEsol, and a hydrogen-like model with a calculated band mass of 0.65 free-electron masses binds it by roughly 0.048 eV.", "At a charge of −1, it has 6 O at 2.12 to 2.23 Å, where Mg had 6 O at 2.08 to 2.14 Å.", "These energies put the crystal 11 meV per atom above its competing phases of other formulas, which is within the functional's error, so it is taken as level with them, which narrows the chemical potentials' range or fixes them.", "O₂ is taken as no richer than at 1000 K and 1 bar, and all else is at 0 K. With the Fermi level less than 1.95 eV below the conduction-band bottom its energy is below zero, so it would form until it had pushed the Fermi level back.", "Only the nearest neighbours are listed, so longer bonds may be left out. HSE06 often makes so wide a gap too narrow, by a few tenths of an eV or, in the widest, by over 2 eV, so levels may lie further from one edge or both than is given, and one just inside the true gap may be missed. The edges' error also passes into the formation energies of charged states, and of those with a shallow or localised carrier."]}, "run_times": {"this_property": ["Our DFT code, r²SCAN single point (32 atoms, 24 k-points): 17 s on 4 vCPUs (AMD EPYC).", "Our DFT code, HSE06 single point with band energies (32 atoms, 24 k-points, bands at 1 k-point): 3.0 min on 16 vCPUs (AMD EPYC).", "Our DFT code, r²SCAN single point with band energies (32 atoms, 54 k-points, bands at 4 k-points): 11 s on 16 vCPUs (AMD EPYC).", "Our DFT code, r²SCAN DFPT Γ-point phonons, permittivity and Born charges with their ground state (32 atoms, 36 k-points, further k-points of its own for the field's response): 3.0 min on 16 vCPUs (Intel Xeon).", "pydefect, finite-size charge corrections, 7 runs: 2 to 3 s each on 4 vCPUs, summing to 16 s.", "Its runs, timed or not, include those on the perfect crystal, and any on an element, but not those behind its hull of competing phases."]}}